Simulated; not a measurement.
{"material": "TaNi3", "space_group": "P2_1/m (11)", "method": "Plane-wave PAW DFT in our DFT code, on a perfect, fully ordered crystal, which may really be disordered, or stable only at another pressure or temperature. The main method, r²SCAN, relaxed it at 0 K within its space group, and searched its primitive cell for a lower electronic or magnetic state. Its Fermi surface is in r²SCAN, PBEsol, LAK (the meta-GGA of Lebeda, Aschebrock and Kümmel), HSE06 and r²SCAN with spin–orbit coupling, all from that structure and any moments, with no further search. Spin–orbit coupling is left out unless it's named. The interpolated bands were cut into sheets at a row of energies, for a thermal mean at 295 K, and Chambers's formula was summed over the electrons' semiclassical orbits on them, without magnetic breakdown. Except in any section on phonons, the scattering isn't calculated. Every state is assumed to have either the same mean free path λ or the same relaxation time, whose size then cancels from the weak-field Hall coefficient. In r²SCAN with spin–orbit coupling the sheets are the program's coarser ones, since the run with the usual ones failed. The Hall tensors for assumed scattering in r²SCAN with spin–orbit coupling, at 295 K, and any bands' parts of them, come instead from further runs, in which our own code summed the weak-field limit of Chambers's formula over the sheets' triangles, with no orbits. Those sheets were cut at the usual accuracy.", "definitions": "The Hall tensor R is that of E = (R B) × J, and is negative for electrons. Its mean is a third of its trace. The Hall density is 1/|eR|, from that mean, and counts the carriers only for a single round pocket. ρλ is the resistivity times an equal path, and its mean is that of the mean conductivity. The Hall mobility is the size of the mean R over the mean resistivity, so in an anisotropic metal it mixes directions. It's left out where the anisotropy is extreme, or puts it above the mobility for every choice of axes. The ballistic conductance is per area of the named plane. x lies along a, y in the plane of a and b, and z at right angles to both.", "tests": "Our tests, as shares of a Hall tensor's largest component (or of 0.5e-10 m³/C, if that is more), for assumed scattering: in the main method, finer meshes and sheets moved about 4,000 metals' tensors at 0 K by a median 0.3%, about one in 100 by over 10%, and the worst by 56%. Our own sum over the triangles stands in for the orbits where the usual sheets failed, where ρλ differs over tenfold between directions, or where the tensors at 0 and 295 K lie very far apart. In PBEsol, VASP with BoltzTraP2 repeated 131 cells of up to 8 atoms within a median 2.5% for equal paths and 5% for equal times, though a tenth were over about 20% off, and the worst 73%. The finer settings moved the mean transverse magnetoresistance at 100 T nm by a median 0.3% of itself and up to 20%, where it's over 0.001%. HSE06's k-mesh is twice as coarse as the others', and neither it nor the phonons' meshes were tested.", "lab_check": "Our Hall coefficients missed their lab check, which was fixed beforehand for equal paths. In 15 nonmagnetic compounds at room temperature, two of them silicides and none an aluminide, the main method's differed from the measured ones by a median 59%, with one sign wrong, and 5 of 14 elements' signs were wrong too. For equal times the compounds' differed by 57%, with no sign wrong. With the phonons' own scattering they differed by 39%, with no sign wrong, in the 14 that gave a value. Most of the measurements are of films or were read off figures, and three doubtful ones were left out. Other studies of three of our worst misses, which we looked for only afterwards, differ from those used by up to tenfold and lie nearer to ours, so these figures may overstate our errors up to twofold.", "series": ["The Ni–Ta system: Hall coefficients"], "doubts": ["Some of these results are doubtful; see the notes after them."], "with_the_phonons'_scattering": "Its phonons weren't calculated, so its stability is unchecked too.", "Hall_coefficient_at_295_K_for_assumed_scattering_1e-10_m3_C": {"r²SCAN": {"equal_mean_free_paths": {"xx": 1.19, "xz": -0.305, "yy": -0.301, "zx": -0.521, "zz": -2.23, "mean": -0.447}, "equal_relaxation_times": {"xx": 7.56, "xz": -2.1, "yy": 1.06, "zx": -1.71, "zz": 3.66, "mean": 4.09}}, "PBEsol": {"equal_mean_free_paths": {"xx": 0.952, "xz": -0.366, "yy": 0.815, "zx": -0.535, "zz": -2.08, "mean": -0.105}, "equal_relaxation_times": {"xx": 7.13, "xz": -1.95, "yy": 2.66, "zx": -1.61, "zz": 3.86, "mean": 4.55}}, "LAK": {"equal_mean_free_paths": {"xx": 1.83, "xz": -0.019, "yy": -2.84, "zx": -0.468, "zz": -2.5, "mean": -1.17}, "equal_relaxation_times": {"xx": 8.12, "xz": -2.28, "yy": -1.91, "zx": -1.93, "zz": 3.17, "mean": 3.13}}, "HSE06": {"equal_mean_free_paths": {"xx": 2.74, "xz": -0.368, "yy": -0.38, "zx": -0.413, "zz": -1.43, "mean": 0.309}, "equal_relaxation_times": {"xx": 8.84, "xz": -1.17, "yy": 1.72, "zx": -0.803, "zz": 3.6, "mean": 4.72}}, "r²SCAN with spin–orbit coupling": {"equal_mean_free_paths": {"xx": 1.77, "xz": -0.231, "yy": -0.998, "zx": -0.448, "zz": -1.95, "mean": -0.392}, "equal_relaxation_times": {"xx": 7.01, "xz": -2.19, "yy": -2.02, "zx": -1.71, "zz": 2.93, "mean": 2.64}}}, "its_mean_for_equal_paths": {"sign": "The methods disagree on its sign.", "range_across_methods_1e-10_m3_C": 1.48, "as_percent_of_their_mean_size": 310.0, "equal_times_give_the_opposite_sign_in": ["r²SCAN", "PBEsol", "LAK", "r²SCAN with spin–orbit coupling"]}, "from_that_mean": {"HSE06": {"sign": "as of holes", "Hall_density_1e22_per_cm3": 20.2, "Hall_density_per_atom": 2.42, "Hall_mobility_for_each_nm_of_path_cm2_V_s": 0.134}}, "by_band_in_r²SCAN_for_equal_paths": {"about": "The bands near the Fermi level, upwards in energy, but for those with next to no part. Two that a screw axis sticks together on a face of the zone count as one.", "bands": [{"percent_of_the_conductivity": 1.2, "part_of_the_mean_Hall_coefficient_1e-10_m3_C": 0.793}, {"percent_of_the_conductivity": 46.1, "part_of_the_mean_Hall_coefficient_1e-10_m3_C": 2.58}, {"percent_of_the_conductivity": 51.2, "part_of_the_mean_Hall_coefficient_1e-10_m3_C": -3.5}, {"percent_of_the_conductivity": 1.4, "part_of_the_mean_Hall_coefficient_1e-10_m3_C": -0.327}]}, "magnetoresistance": {"about": "The rise of the resistivity in a field, in % and to no finer than 0.001, for equal paths. It depends only on the field times the path. A mean is over fields and currents along x, y and z. These values have no lab check.", "transverse_mean": {"r²SCAN": {"100 T nm": 1.2, "1000 T nm": 44.0}, "PBEsol": {"100 T nm": 1.2, "1000 T nm": 45.0}, "LAK": {"100 T nm": 1.1, "1000 T nm": 43.0}, "HSE06": {"100 T nm": 1.2, "1000 T nm": 42.0}, "r²SCAN with spin–orbit coupling": {"100 T nm": 1.2, "1000 T nm": 43.0}}, "longitudinal_mean": {"r²SCAN": {"100 T nm": 0.56, "1000 T nm": 16.0}, "PBEsol": {"100 T nm": 0.56, "1000 T nm": 15.0}, "LAK": {"100 T nm": 0.6, "1000 T nm": 18.0}, "HSE06": {"100 T nm": 0.56, "1000 T nm": 15.0}, "r²SCAN with spin–orbit coupling": {"100 T nm": 0.47, "1000 T nm": 14.0}}, "in_r²SCAN_at_100_T_nm": {"field along x": {"current along x": 0.53, "current along y": 0.48, "current along z": 2.3}, "field along y": {"current along x": 0.69, "current along y": 0.15, "current along z": 1.6}, "field along z": {"current along x": 1.4, "current along y": 0.71, "current along z": 0.99}}}, "Fermi_surface": {"r²SCAN": {"rho_lambda_1e-16_ohm_m2": {"xx": 23.7, "xz": 3.03, "yy": 14.1, "zx": 3.03, "zz": 33.9, "mean": 20.9}, "mean_speed_1e5_m_s": 3.21, "ballistic_conductance_1e15_S_m2": {"(001)": 0.267, "(100)": 0.322, "(010)": 0.469, "(110)": 0.387, "(101)": 0.297, "(011)": 0.417, "(111)": 0.357}}, "PBEsol": {"rho_lambda_1e-16_ohm_m2": {"xx": 23.2, "xz": 2.74, "yy": 13.1, "zx": 2.74, "zz": 31.5, "mean": 19.7}, "mean_speed_1e5_m_s": 3.07, "ballistic_conductance_1e15_S_m2": {"(001)": 0.284, "(100)": 0.334, "(010)": 0.502, "(110)": 0.409, "(101)": 0.311, "(011)": 0.446, "(111)": 0.379}}, "LAK": {"rho_lambda_1e-16_ohm_m2": {"xx": 24.5, "xz": 3.96, "yy": 15.9, "zx": 3.96, "zz": 37.9, "mean": 22.8}, "mean_speed_1e5_m_s": 3.19, "ballistic_conductance_1e15_S_m2": {"(001)": 0.243, "(100)": 0.305, "(010)": 0.423, "(110)": 0.355, "(101)": 0.274, "(011)": 0.375, "(111)": 0.326}}, "HSE06": {"rho_lambda_1e-16_ohm_m2": {"xx": 25.2, "xz": 1.6, "yy": 15.6, "zx": 1.6, "zz": 38.6, "mean": 23.1}, "mean_speed_1e5_m_s": 4.79, "ballistic_conductance_1e15_S_m2": {"(001)": 0.238, "(100)": 0.302, "(010)": 0.426, "(110)": 0.352, "(101)": 0.28, "(011)": 0.378, "(111)": 0.328}}, "r²SCAN with spin–orbit coupling": {"rho_lambda_1e-16_ohm_m2": {"xx": 24.8, "xz": 2.79, "yy": 14.4, "zx": 2.79, "zz": 36.2, "mean": 21.7}, "mean_speed_1e5_m_s": 3.05, "ballistic_conductance_1e15_S_m2": {"(001)": 0.251, "(100)": 0.308, "(010)": 0.454, "(110)": 0.375, "(101)": 0.285, "(011)": 0.403, "(111)": 0.346}}}, "at_0_K": {"Hall_coefficient_1e-10_m3_C": {"r²SCAN": {"equal_mean_free_paths": {"xx": -0.837, "xz": -0.71, "yy": -1.24, "zx": -0.63, "zz": -2.09, "mean": -1.39}, "equal_relaxation_times": {"xx": 7.96, "xz": -2.1, "yy": 0.998, "zx": -1.73, "zz": 3.68, "mean": 4.21}}}, "largest_change_of_a_component_with_finer_meshes_and_sheets_in_r²SCAN": {"equal_mean_free_paths": {"1e-10_m3_C": 0.009, "percent_of_the_largest_component": 0.4}, "equal_relaxation_times": {"1e-10_m3_C": 0.014, "percent_of_the_largest_component": 0.2}}}, "copper_calculated_likewise": {"Hall_coefficient_at_295_K_1e-10_m3_C": {"with_the_phonons'_scattering": {"r²SCAN": -0.399, "PBEsol": -0.389, "RPBE": -0.477}, "equal_mean_free_paths": {"r²SCAN": -0.357, "PBEsol": -0.358, "LAK": -0.35, "HSE06": -0.375}, "equal_relaxation_times": {"r²SCAN": -0.452, "PBEsol": -0.453, "LAK": -0.444, "HSE06": -0.472}}, "transverse_magnetoresistance_at_100_T_nm_percent": {"r²SCAN": 0.027, "PBEsol": 0.027, "LAK": 0.027, "HSE06": 0.028}}, "structure_in_r²SCAN": {"conventional_cell": {"lengths_A": [4.4975, 5.0745, 8.5637], "angles_deg": [90.0, 100.84, 90.0]}, "primitive_vectors_A": [[4.4975, 0.0, 0.0], [0.0, 5.0745, 0.0], [-1.6104, 0.0, 8.4109]], "fractional_sites": [["Ta", 0.1124, 0.25, 0.3781], ["Ta", 0.8876, 0.75, 0.6219], ["Ta", 0.2898, 0.25, 0.8725], ["Ta", 0.7102, 0.75, 0.1275], ["Ni", 0.7016, 0.25, 0.1266], ["Ni", 0.2984, 0.75, 0.8734], ["Ni", 0.8659, 0.25, 0.624], ["Ni", 0.1341, 0.75, 0.376], ["Ni", 0.2052, 0.0014, 0.1232], ["Ni", 0.7948, 0.5014, 0.8768], ["Ni", 0.7948, 0.9986, 0.8768], ["Ni", 0.2052, 0.4986, 0.1232], ["Ni", 0.3861, 0.5026, 0.6267], ["Ni", 0.6139, 0.0026, 0.3733], ["Ni", 0.6139, 0.4974, 0.3733], ["Ni", 0.3861, 0.9974, 0.6267]]}, "notes_on_the_results": {"doubts": ["In HSE06 the program warned of a possible lower state, with a gap or unpaired spins, though true metals can get that warning too. None was searched for.", "The mean Hall coefficient's sign depends on the scattering: r²SCAN's for equal paths is the opposite of that for equal times, and so may be wrong.", "In r²SCAN its bands' parts of the mean Hall coefficient for equal paths nearly cancel, so unequal scattering could change even its sign.", "In r²SCAN its ρλ differs 2.5-fold between directions, so a polycrystal's Hall coefficient can lie far from this mean."]}, "run_times": ["r²SCAN relaxation of the crystal, with a search for lower electronic states, in our DFT code (16 atoms): 798 s on 32 vCPUs (AMD EPYC 9755).", "r²SCAN Fermi sheets at 295 K, with their orbits in a magnetic field, in our DFT code (16 atoms): 436 s on 16 vCPUs (Intel Xeon).", "r²SCAN Fermi sheets at 0 K, with their orbits in a magnetic field, in our DFT code, 2 runs (16 atoms): 121 to 340 s each on 16 vCPUs (Intel Xeon).", "PBEsol Fermi sheets at 295 K, with their orbits in a magnetic field, in our DFT code (16 atoms): 590 s on 16 vCPUs (Intel Xeon).", "LAK Fermi sheets at 295 K, with their orbits in a magnetic field, in our DFT code (16 atoms): 314 s on 16 vCPUs (Intel Xeon).", "HSE06 Fermi sheets at 295 K, with their orbits in a magnetic field, in our DFT code (16 atoms): 458 s on 16 vCPUs (AMD EPYC).", "r²SCAN with spin–orbit coupling Fermi sheets at 295 K, with their orbits in a magnetic field, in our DFT code, in which at least one calculation stopped for want of memory: 951 s on 16 vCPUs (AMD EPYC).", "r²SCAN with spin–orbit coupling Fermi sheets at 295 K, with their orbits in a magnetic field, in our DFT code (16 atoms): 589 s on 16 vCPUs (Intel Xeon).", "r²SCAN with spin–orbit coupling Fermi sheets at 295 K, for the sum over their triangles, in our DFT code, in which at least one calculation stopped for want of memory: 195 s on 16 vCPUs (AMD EPYC).", "r²SCAN with spin–orbit coupling Fermi sheets at 295 K, for the sum over their triangles, in our DFT code (16 atoms): 1,131 s on 32 vCPUs (AMD EPYC)."]}